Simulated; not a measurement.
{"formula": "BaLa2O4", "space_group": "Pnma", "property": "point defect", "of": {"defect": "F on O's site", "site": ["O", "4c", 0.0684, 0.25, 0.5778]}, "method": {"name": "HSE06 supercell at one k-point, with the atoms held where r²SCAN left them after a search in PBEsol, and corrected for its size", "program": "VASP 6.6.1, with our DFT code for the band gap and the permittivities, and pydefect 0.10.1 for the correction", "known_error": "Twenty donors' levels were 0.13 eV from measured ones on average, but the eight deeper than 0.1 eV were 0.3 off and the worst 1.2."}, "notes": ["Only the nearest neighbours are listed, so longer bonds may be left out.", "The remaining notes are on the crystal's structure and ground state.", "The gap in r²SCAN is typically 20 to 30% too narrow, by our tests."], "caution": "Some of these results are doubtful; see the notes after them.", "structure": {"cell": {"a": 10.715, "b": 3.703, "c": 12.652}, "sites": [["Ba", "4c", 0.2508, 0.25, 0.1456], ["La", "4c", 0.0733, 0.25, 0.8851], ["La", "4c", 0.0844, 0.25, 0.3886], ["O", "4c", 0.0684, 0.25, 0.5778], ["O", "4c", 0.2852, 0.25, 0.8219], ["O", "4c", 0.3726, 0.25, 0.5164], ["O", "4c", 0.4915, 0.25, 0.2837]], "relaxed_in": "r²SCAN", "starting_structure": "a calculated one from the Materials Project"}, "values": {"host_band_gap_eV": 4.55, "stable_charges": [1, 0], "further_charges_may_be_stable": true, "transition_levels": [{"charges": "+1/0", "above_valence_band_eV": null, "below_conduction_band_eV": null}]}, "ground_state": {"method": "r²SCAN", "program": "our DFT code", "energy_above_hull_meV_per_atom": 0, "magnetic_order": "none"}, "notes_on_the_results": {"notes": ["Charges from +1 to −1 were calculated, in a supercell of 84 atoms whose images lie 10.7 Å apart. There, at one mean-value k-point, away from Γ, VASP relaxed ten defect structures with PBEsol, and then, with r²SCAN, the best at each charge that the defect held. A relaxation stops, often at its first step in the second functional, once it is predicted to gain under 4 meV more in the first or 8 meV in the second, and that gain is counted. One that runs out of steps may have up to 50 meV left. The size correction (after Kumagai and Oba) uses a static permittivity of 24 to 32 by axis. Of three sites it is on the one that is lowest at a charge of +1, by 0.00 and 0.13 eV in PBEsol. Its other charges were started only there, and on another site its levels may differ. Of the four sites that O has, only three were calculated.", "VASP then ran HSE06 on two of the defect's structures and on the perfect cell, with the atoms held. Those are the states that were stable in r²SCAN or might become so, and the hybrid hasn't tested any other charge. The valence-band top is the perfect cell's highest level, moved by r²SCAN's step from its k-point to the true top, and the gap of 4.5 eV is HSE06's by our DFT code.", "As the Fermi level rises through the gap, the defect's charge goes from +1 to 0. (+1/0) isn't settled: at a charge of 0, the search for a trapped electron found only one that has at most a quarter of its orbital on any one atom, and whose depth this method can't give. It isn't known whether the defect can turn negative.", "Counting from the valence-band top, the study from r²SCAN's energies, in the same gap, has (+1/0) not settled.", "At a charge of +1, it has 3 La at 2.56 to 2.68 Å, 2 Ba at 2.78 Å and 2 O at 3.07 Å, where O had 3 La at 2.40 to 2.51 Å, 2 Ba at 2.81 Å and 2 O at 3.07 Å.", "In HSE06 some of the charge is in a band at a charge of 0, so that state is left out.", "Much of the conduction-band bottom lies on La, whose 4f levels r²SCAN misplaces, so the defect's levels are less sure than usual. At a charge of −1 the extra electrons spread widely from each of the search's usual starting structures that settled in PBEsol, whose conduction band lies too low. So four distorted starting structures were relaxed again at a k-point where that band lies 0.54 eV higher. None gave a settled structure with those electrons localised in the gap. A DX centre isn't ruled out.", "These further numbers aren't settled. A state at a charge of 0 isn't counted, since some of the charge is in a band. If it is counted, then by HSE06's own states, at +1 and 0, (+1/0) lies 0.05 eV inside the conduction band. The energy of an electron in a wide orbital depends on the cell. At its one k-point, the perfect crystal's lowest empty level lies 0.21 eV above the conduction-band bottom, and the electron gains up to 0.09 eV by exchange with itself.", "HSE06 often makes so wide a gap too narrow, by a few tenths of an eV or, in the widest, by over 2 eV, so levels may lie further from one edge or both than is given, and one just inside the true gap may be missed.", "The remaining notes are on the crystal's structure and ground state.", "Learned potentials relaxed some other structures of this formula and put them higher, and DFT didn't calculate them, so one may still be lower."]}, "run_times": {"this_property": ["Our DFT code, r²SCAN single point (28 atoms, 20 k-points): 31 s on 4 vCPUs (AMD EPYC).", "Our DFT code, HSE06 single point with band energies (28 atoms, 12 k-points, bands at 2 k-points): 4.3 min on 16 vCPUs (AMD EPYC).", "Our DFT code, r²SCAN single point with band energies (28 atoms, 48 k-points, bands at 4 k-points): 13 s on 16 vCPUs (AMD EPYC).", "Our DFT code, r²SCAN DFPT Γ-point phonons, permittivity and Born charges with their ground state (28 atoms, 20 k-points, further k-points of its own for the field's response): 88 s on 16 vCPUs (AMD EPYC).", "pydefect, finite-size charge corrections, 16 runs: 2 to 6 s each on 4 vCPUs, summing to 52 s.", "Its runs, timed or not, include those on the perfect crystal, and the semilocal search for the defect's structures."]}}